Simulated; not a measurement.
{"formula": "KNa2In3I6", "space_group": "C2/m", "property": "electric field gradients and quadrupole couplings", "method": {"name": "r²SCAN+rVV10", "program": "dft", "known_error": "In our tests on 74 crystals, 83 quadrupole couplings of various elements lay typically 10% from the measured ones, and within 25% four times in five, though small ones can be far off."}, "notes": ["The gradients are for atoms at rest. Vzz is the tensor's principal value of largest size. A coupling is the size of eQVzz/h, for the isotope's tabulated quadrupole moment Q (Stone, IAEA, INDC(NDS)-0833, 2021). A site's number counts its element's sites in the structure's order.", "Spin–orbit coupling is left out, which can move the gradients at and beside In and I. In our tests it moved some heavy elements' by next to nothing, and Bi's in Bi₂Se₃ by over half.", "The remaining notes are on the crystal's structure and ground state.", "The gap of a halide in r²SCAN+rVV10 is typically 25 to 35% too narrow, by our tests."], "caution": "Some of these results are doubtful; see the notes after them.", "values": {"sites": {"K": {"Vzz_1e21_V_per_m2": 0.8, "asymmetry": 0.5, "isotope": "39K", "quadrupole_coupling_size_MHz": 1.16, "highest_NQR_line_MHz": 0.603}, "Na": {"Vzz_1e21_V_per_m2": -0.26, "asymmetry": 0.28, "isotope": "23Na", "quadrupole_coupling_size_MHz": 0.645, "highest_NQR_line_MHz": 0.327}, "In1": {"Vzz_1e21_V_per_m2": 2.4, "asymmetry": 0.26, "isotope": "115In", "quadrupole_coupling_size_MHz": 44.9, "highest_NQR_line_MHz": 7.44}, "In2": {"Vzz_1e21_V_per_m2": -1.54, "asymmetry": 0.52, "isotope": "115In", "quadrupole_coupling_size_MHz": 28.7, "highest_NQR_line_MHz": 4.67}, "I1": {"Vzz_1e21_V_per_m2": -1.9, "asymmetry": 0.96, "Vzz_axis": "along b", "isotope": "127I", "quadrupole_coupling_size_MHz": 31.6, "highest_NQR_line_MHz": 8.4}, "I2": {"Vzz_1e21_V_per_m2": 2.81, "asymmetry": 0.96, "Vzz_axis": "at 63° to its shortest bond (to Na)", "isotope": "127I", "quadrupole_coupling_size_MHz": 46.8, "highest_NQR_line_MHz": 12.5}, "I3": {"Vzz_1e21_V_per_m2": 2.6, "asymmetry": 0.29, "Vzz_axis": "at 44° to its shortest bond (to Na)", "isotope": "127I", "quadrupole_coupling_size_MHz": 43.3, "highest_NQR_line_MHz": 12.8}}}, "structure": {"cell": {"a": 20.952, "b": 4.742, "c": 9.688, "beta": 104.34}, "sites": [["K", "2a", 0, 0, 0], ["Na", "4i", 0.3291, 0, 0.6636], ["In", "2c", 0, 0, 0.5], ["In", "4i", 0.3359, 0, 0.1733], ["I", "4i", 0.1726, 0, 0.1025], ["I", "4i", 0.1724, 0, 0.5711], ["I", "4i", 0.4855, 0, 0.7424]], "relaxed_in": "r²SCAN+rVV10", "starting_structure": "a calculated one from the Alexandria database"}, "ground_state": {"method": "r²SCAN+rVV10", "program": "dft", "energy_above_hull_meV_per_atom": 49, "magnetic_order": "none"}, "notes_on_the_results": {"notes": ["By Löwdin's projections, I1's p orbital along the axis of Vzz holds 1.84 electrons, and the two across it 1.81 each on average; I2's p orbital along the axis of Vzz holds 1.80 electrons, and the two across it 1.83 each on average; I3's p orbital along the axis of Vzz holds 1.81 electrons, and the two across it 1.83 each on average. These counts move charge from anions to cations, so they compare only between sites with like neighbours, and to about 0.03 electron. In our tests an imbalance of under 0.2 electron followed the gradient poorly.", "Where the asymmetry is near 1, Vzz's sign and axis say little."]}, "run_times": {"this_property": ["r²SCAN+rVV10 single point with electric field gradients (12 atoms, 96 k-points): 18 s on 16 vCPUs (Intel Xeon).", "r²SCAN+rVV10 single point (12 atoms, 96 k-points): 33 s on 16 vCPUs (Intel Xeon).", "Together these used 14 vCPU-minutes."]}}